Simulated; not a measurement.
{"conductor": "Rh (fcc)", "boundary": "Σ5 (210)[001] symmetric tilt boundary", "disorientation_deg": 36.9, "guest": "B", "series": ["The resistance that guests add to the Σ5 (210)[001] symmetric tilt boundary of Rh (fcc)", "The resistance that B adds to conductors' grain boundaries"], "method": "Landauer transmission at zero bias between two semi-infinite perfect crystals, from plane-wave PAW DFT in our DFT code, in r²SCAN, PBEsol and LAK (the meta-GGA of Lebeda, Aschebrock and Kümmel), all on one structure. The junction's potential comes from a slab of 60 atoms, with about 15 Å or more of each crystal, k-points that span 38 Å or more, a Gaussian smearing of 0.1 eV and no search for lower electronic states. Each crystal's potential comes from a bulk run of its own. The plane waves fade out smoothly around 450 eV in r²SCAN, 360 eV in PBEsol and 570 eV in LAK. The conductance per area, G, is averaged over the electrons' energies at 300 K, with the atoms at rest, and is summed over 928 inequivalent k-points in r²SCAN, which the program refined. With G₁ and G₂ the perfect crystals' ballistic conductances, the specific resistance is 1/G − (1/G₁ + 1/G₂)/2, a formula that takes the arriving electrons' directions to be randomised. 1 fΩ m² is 10⁻¹⁵ Ω m². Those sizes and methods are of the cell with 6.19 guests per nm². The clean boundary has the same cutoffs, in its own repeat.", "structure_found_by": "The clean boundary is flat, ordered and at 0 K. 1,798 trials on interatomic potentials, ranked by the learned potential PET-MAD, proposed its forms. r²SCAN relaxed the best in a periodic bicrystal, whose boundaries are about 13 Å apart, and this is the lowest that ended soundly, or the simplest that ties with it. It was then set between two perfect crystals at r²SCAN's lattice, which were held at the offset of that bicrystal's grains, and r²SCAN relaxed the 20 Å between them again, in a slab with about 7 Å or more of each. At 1.24 guests per nm², a learned potential proposed the guest's sites, r²SCAN relaxed 7 of them, and the lowest sound one was taken. Each denser cell starts from that site in a smaller repeat, with no new search, so it needn't be the lowest form at its coverage, and whether it would form wasn't calculated. Every cell was relaxed as a bicrystal with guests at one of its two boundaries, whose grains could part and slide, and then between perfect crystals as the clean one was. The guests are an ordered array, and not a random one. The dilute guest had no moment over 0.1 μB, so no cell has spin.", "tests": "On 15 ordered grain boundaries in 11 conductors, 25 Å of each crystal in the slab changed the resistance by at most 0.5%. Relaxing a region about 10 Å thicker around each of those boundaries changed its resistance by at most 2%. As a second code, SIESTA with TBtrans repeated 200 of our smaller ordered boundaries in PBEsol, on the same structures and by the same formula. Of those, 95 had a guest, and 183 were drawn at random. It gave no result on 2 more. Our DFT code's whole resistance differed from SIESTA's by a median 1.3%, and by at most 20%. In seven null tests, in which the guest was the host's own atom in a shaken supercell, the resistance came within 1.5% of the clean boundary's, and our margin for a real change is twice that. Without the refined run, what the guests add in the main method moved by a median 0.2% of the clean boundary's resistance, and by at most 3%, in 51 cells of 19 cases. A null test at copper's coherent twin was then 3.6% off, so without that run the margin is 7% at a boundary that reflects under a tenth.", "lab_check": "We found no usable measurement of what a known amount of an impurity adds to a boundary's resistance. On elemental metals' clean boundaries this method missed its lab check, as in earlier studies, since real polycrystals resisted up to several times as much.", "the_dilute_site": {"about": "In r²SCAN, PBEsol and RPBE, on r²SCAN's structures, scaled to each method's lattice, at a fixed length and at 0 K. A negative energy favours the boundary over the guest's lowest site in the bulk. In 20 tests, twice the area moved such an energy by about 0.04 eV on average (3 to 6% of the mean size), and by 0.2 eV at most. The lab check above isn't of these energies.", "sort": "an added atom", "distance_from_the_boundary's_plane_A": 0.04, "segregation_energy_eV": {"r²SCAN": -1.2, "PBEsol": -1.27, "RPBE": -1.04}}, "by_coverage": [{"guests_per_nm2": 1.24, "guests'_spacing_along_their_rows_and_between_those_A": [8.5, 9.5], "doubts": ["Some of these results are doubtful; see the notes after them."], "results": {"r²SCAN": {"specific_resistance_fOhm_m2": 0.321, "conductance_per_fOhm_m2": 1.341, "perfect_crystal's_ballistic_conductance_per_fOhm_m2": 2.35, "percent_of_channels_reflected": 43.0, "program's_estimate_of_the_k_sum's_error_in_the_conductance_percent": 0.7}, "PBEsol": {"specific_resistance_fOhm_m2": 0.328, "conductance_per_fOhm_m2": 1.323, "perfect_crystal's_ballistic_conductance_per_fOhm_m2": 2.34, "percent_of_channels_reflected": 43.4, "program's_estimate_of_the_k_sum's_error_in_the_conductance_percent": 0.8}, "LAK": {"specific_resistance_fOhm_m2": 0.314, "conductance_per_fOhm_m2": 1.359, "perfect_crystal's_ballistic_conductance_per_fOhm_m2": 2.37, "percent_of_channels_reflected": 42.7, "program's_estimate_of_the_k_sum's_error_in_the_conductance_percent": 0.7}}, "clean_boundary's_specific_resistance_fOhm_m2": {"r²SCAN": 0.309, "PBEsol": 0.317, "LAK": 0.302}, "added_resistance_fOhm_m2": {"r²SCAN": 0.012, "PBEsol": 0.011, "LAK": 0.012}, "added_as_percent_of_the_clean": {"r²SCAN": 4, "PBEsol": 3, "LAK": 4}, "agreement": "All 3 methods with a value have it raise the resistance, by 3% to 4%.", "in_r²SCAN": {"guest's_neighbours_within_1.25_times_its_shortest_bonds_A": {"Rh": [2.05, 2.05, 2.08, 2.08, 2.19, 2.19]}, "widening_over_the_clean_boundary_A": 0.07, "grains'_slide_from_the_start_A": 0.05, "largest_change_in_a_distance_under_3.5_A_from_the_start_A": 0.05, "guest's_Bader_charge_e": 0.25}, "notes_on_the_results": {"doubts": ["In r²SCAN and PBEsol and LAK this cell or the clean one lacks the second, refined self-consistent run, so their difference is less sure.", "In the transmission's longer slab r²SCAN leaves a force of 0.10 eV/Å on a relaxed atom."]}}, {"guests_per_nm2": 3.1, "guests'_spacing_along_their_rows_and_between_those_A": [4.7, 6.9], "doubts": ["Some of these results are doubtful; see the notes after them."], "results": {"r²SCAN": {"specific_resistance_fOhm_m2": 0.346, "conductance_per_fOhm_m2": 1.297, "perfect_crystal's_ballistic_conductance_per_fOhm_m2": 2.36, "percent_of_channels_reflected": 44.9, "program's_estimate_of_the_k_sum's_error_in_the_conductance_percent": 0.8}, "PBEsol": {"specific_resistance_fOhm_m2": 0.355, "conductance_per_fOhm_m2": 1.28, "perfect_crystal's_ballistic_conductance_per_fOhm_m2": 2.34, "percent_of_channels_reflected": 45.4, "program's_estimate_of_the_k_sum's_error_in_the_conductance_percent": 0.8}, "LAK": {"specific_resistance_fOhm_m2": 0.338, "conductance_per_fOhm_m2": 1.316, "perfect_crystal's_ballistic_conductance_per_fOhm_m2": 2.37, "percent_of_channels_reflected": 44.5, "program's_estimate_of_the_k_sum's_error_in_the_conductance_percent": 0.8}}, "clean_boundary's_specific_resistance_fOhm_m2": {"r²SCAN": 0.309, "PBEsol": 0.317, "LAK": 0.302}, "added_resistance_fOhm_m2": {"r²SCAN": 0.037, "PBEsol": 0.037, "LAK": 0.036}, "added_as_percent_of_the_clean": {"r²SCAN": 12, "PBEsol": 12, "LAK": 12}, "agreement": "All 3 methods with a value have it raise the resistance, by 12%.", "in_r²SCAN": {"guest's_neighbours_within_1.25_times_its_shortest_bonds_A": {"Rh": [2.05, 2.05, 2.1, 2.1, 2.2, 2.2]}, "widening_over_the_clean_boundary_A": 0.17, "grains'_slide_from_the_start_A": 0.06, "largest_change_in_a_distance_under_3.5_A_from_the_start_A": 0.12, "guest's_Bader_charge_e": 0.24}, "notes_on_the_results": {"doubts": ["In r²SCAN and PBEsol and LAK this cell or the clean one lacks the second, refined self-consistent run, so their difference is less sure.", "In the transmission's longer slab r²SCAN leaves a force of 0.11 eV/Å on a relaxed atom."]}}, {"guests_per_nm2": 6.19, "guests'_spacing_along_their_rows_and_between_those_A": [3.8, 4.3], "doubts": ["Some of these results are doubtful; see the notes after them."], "results": {"r²SCAN": {"specific_resistance_fOhm_m2": 0.38, "conductance_per_fOhm_m2": 1.243, "perfect_crystal's_ballistic_conductance_per_fOhm_m2": 2.36, "percent_of_channels_reflected": 47.3, "program's_estimate_of_the_k_sum's_error_in_the_conductance_percent": 0.7}, "PBEsol": {"specific_resistance_fOhm_m2": 0.38, "conductance_per_fOhm_m2": 1.24, "perfect_crystal's_ballistic_conductance_per_fOhm_m2": 2.34, "percent_of_channels_reflected": 47.1, "program's_estimate_of_the_k_sum's_error_in_the_conductance_percent": 0.7}, "LAK": {"specific_resistance_fOhm_m2": 0.379, "conductance_per_fOhm_m2": 1.249, "perfect_crystal's_ballistic_conductance_per_fOhm_m2": 2.37, "percent_of_channels_reflected": 47.4, "program's_estimate_of_the_k_sum's_error_in_the_conductance_percent": 0.7}}, "clean_boundary's_specific_resistance_fOhm_m2": {"r²SCAN": 0.309, "PBEsol": 0.317, "LAK": 0.302}, "added_resistance_fOhm_m2": {"r²SCAN": 0.071, "PBEsol": 0.062, "LAK": 0.078}, "added_as_percent_of_the_clean": {"r²SCAN": 23, "PBEsol": 20, "LAK": 26}, "agreement": "All 3 methods with a value have it raise the resistance, by 20% to 26%.", "in_r²SCAN": {"guest's_neighbours_within_1.25_times_its_shortest_bonds_A": {"Rh": [2.15, 2.15, 2.17, 2.34, 2.34, 2.34, 2.34]}, "widening_over_the_clean_boundary_A": 0.16, "grains'_slide_from_the_start_A": 0.06, "largest_change_in_a_distance_under_3.5_A_from_the_start_A": 2.04, "guest's_Bader_charge_e": 0.14}, "notes_on_the_results": {"doubts": ["From its start at the searched site the grains slid by 0.1 Å, and neighbours' distances changed by up to 2.0 Å. So the boundary has changed its form, and the added resistance includes that.", "In r²SCAN and PBEsol and LAK this cell or the clean one lacks the second, refined self-consistent run, so their difference is less sure."]}}], "the_boundary": {"about": "In r²SCAN, for the clean boundary in the periodic bicrystal. A bond joins atoms within 3.24 Å. An atom is disturbed if its neighbours lie, as a root mean square, over a tenth of the shortest bond from their places in either grain.", "lattice_constants_A": [3.801, 3.801, 3.801], "energy_J_m2": 1.457, "excess_volume_A3_per_A2": 0.38, "repeat's_area_A2": 16.1, "the_boundary's_plane_is": "no mirror or glide plane", "disturbed_atoms_per_nm2": 31.0, "net_bonds_missing_per_nm2": 18.6, "shortest_distances_A": {"bicrystal": {"Rh–Rh": 2.37}, "bulk": {"Rh–Rh": 2.69}}}, "structure_at_6.19_guests_per_nm2": {"guest's_place_among_the_atoms_between_counted_from_0": 12, "repeat_in_the_plane_A": [[3.8006, 0.0, 0.0], [-1.9003, 4.2492, 0.0]], "lower_crystal": {"fills_the_heights_below_A": 3.119, "vectors_A": [[-3.8006, 0.0, 0.0], [-1.9003, -4.2492, 0.0], [-1.9003, -1.6997, 0.8498]], "atoms_A": [["Rh", 0.95, 3.483, 6.944]]}, "atoms_between_A": [["Rh", 0.95, 1.79, 3.545], ["Rh", 2.85, 0.087, 4.392], ["Rh", -0.95, 2.635, 5.242], ["Rh", 0.95, 0.942, 6.09], ["Rh", 0.95, 3.491, 6.93], ["Rh", 2.85, 1.785, 7.801], ["Rh", 0.95, 0.084, 8.642], ["Rh", 0.95, 2.647, 9.478], ["Rh", 2.85, 0.91, 10.327], ["Rh", -0.95, 3.448, 11.301], ["Rh", 0.95, 1.755, 11.936], ["Rh", 2.85, 0.198, 13.163], ["B", -0.95, 2.363, 13.163], ["Rh", 0.95, 1.755, 14.389], ["Rh", -0.951, 3.448, 15.024], ["Rh", 2.85, 0.91, 15.998], ["Rh", 0.95, 2.648, 16.847], ["Rh", 0.95, 0.084, 17.683], ["Rh", 2.85, 1.785, 18.524], ["Rh", 0.95, 3.491, 19.395], ["Rh", 0.95, 0.941, 20.235], ["Rh", -0.951, 2.634, 21.082], ["Rh", 2.85, 0.086, 21.932], ["Rh", 0.95, 1.789, 22.779]], "upper_crystal": {"fills_the_heights_above_A": 23.205, "vectors_A": [[3.8006, 0.0, 0.0], [1.9003, 4.2492, 0.0], [1.9003, 1.6997, 0.8498]], "atoms_A": [["Rh", 0.95, 0.933, 20.231]]}}, "run_times": ["r²SCAN relaxation between two leads, in our DFT code, 2 runs (39 to 40 atoms): 35 to 85 s each on 16 vCPUs (AMD EPYC).", "r²SCAN relaxation of a bicrystal and its third vector, in our DFT code (151 atoms): 285 s on 32 vCPUs (AMD EPYC).", "r²SCAN relaxation of a bicrystal and its third vector, in our DFT code (150 atoms): 17 s on one H200.", "r²SCAN relaxation between two leads, in our DFT code, 2 runs (79 to 196 atoms): 73 to 1,035 s each on 32 vCPUs (AMD EPYC).", "r²SCAN transmission in our DFT code (296 atoms): 488 s on one H100.", "PBEsol transmission in our DFT code (296 atoms): 360 s on one H100.", "LAK transmission in our DFT code (296 atoms): 561 s on one H100.", "r²SCAN transmission in our DFT code, 2 runs (59 to 60 atoms): 372 to 573 s each on 16 vCPUs (AMD EPYC).", "PBEsol transmission in our DFT code, 2 runs (59 to 60 atoms): 280 to 843 s each on 16 vCPUs (AMD EPYC, Intel Xeon).", "LAK transmission in our DFT code, 2 runs (59 to 60 atoms): 400 to 938 s each on 16 vCPUs (AMD EPYC).", "r²SCAN relaxation of a bicrystal and its third vector, in our DFT code, 4 runs (30 to 61 atoms): 33 to 123 s each on 16 vCPUs (AMD EPYC).", "r²SCAN transmission in our DFT code (119 atoms): 1,926 s on 32 vCPUs (Intel Xeon).", "PBEsol transmission in our DFT code (119 atoms): 1,984 s on 32 vCPUs (Intel Xeon).", "LAK transmission in our DFT code (119 atoms): 1,002 s on 32 vCPUs (AMD EPYC)."]}